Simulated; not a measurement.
{"formula": "VCoPt2", "space_group": "P4/mmm", "property": "electric field gradients and quadrupole couplings", "method": {"name": "r²SCAN", "program": "dft", "known_error": "These runs use the DFT code's usual PAW data, as the ground state did."}, "notes": ["The gradients are for atoms at rest. Vzz is the tensor's principal value of largest size. A coupling is the size of eQVzz/h, for the isotope's tabulated quadrupole moment Q (Stone, IAEA, INDC(NDS)-0833, 2021).", "Spin–orbit coupling is left out, which can move the gradients at and beside Pt. In our tests it moved some heavy elements' by next to nothing, and Bi's in Bi₂Se₃ by over half.", "We haven't compared a gradient at Pt with measurement, so the known error doesn't cover it.", "The gradients are those of the magnetic state, whose order, uneven filling of the orbitals or slight distortion can give a site a gradient or an asymmetry that the structure's symmetry forbids. Where it makes a site's atoms differ, the largest is given. An NQR line leaves out the hyperfine field of that order, which would split it.", "The remaining notes are on the crystal's structure and ground state.", "r²SCAN puts the magnetic metals Cr, Fe and Co too low in energy beside many of their compounds, so one that has been made can seem unstable, most of all where that element is among its competing phases.", "r²SCAN can give a metal moments that are too large, or that the real one lacks, and can choose the wrong order."], "caution": "Some of these results are doubtful; see the notes after them.", "structure": {"cell": {"a": 3.82, "c": 3.778}, "sites": [["V", "1a", 0, 0, 0], ["Co", "1c", 0.5, 0.5, 0], ["Pt", "2e", 0, 0.5, 0.5]], "relaxed_in": "r²SCAN", "starting_structure": "a calculated one from the Alexandria database"}, "values": {"sites": {"V": {"Vzz_1e21_V_per_m2": -2.44, "asymmetry": 0.0, "isotope": "51V", "quadrupole_coupling_size_MHz": 3.07, "highest_NQR_line_MHz": 0.659}, "Co": {"Vzz_1e21_V_per_m2": -0.06, "asymmetry": 0.0, "isotope": "59Co", "quadrupole_coupling_size_MHz": 0.614, "highest_NQR_line_MHz": 0.132}, "Pt": {"Vzz_1e21_V_per_m2": 8.04, "asymmetry": 0.28, "Vzz_axis": "along c"}}}, "ground_state": {"method": "r²SCAN", "program": "dft", "energy_above_hull_meV_per_atom": 30, "magnetic_order": "ferrimagnetic"}, "notes_on_the_results": {"notes": ["By Löwdin's projections in the DFT code, Pt's d orbitals hold 8.96 electrons, and dxy + dx²−y² − (dxz + dyz)/2 − dz² is −0.05, with z along the axis of Vzz. These counts move charge from anions to cations, so they compare only between sites with like neighbours, and to about 0.03 electron. A positive imbalance makes Vzz more positive, but uneven p orbitals, which aren't counted, often outweigh it.", "The gradient at Pt is what is left of large parts that cancel.", "At V and Co, a coarser mesh of k-points may change the gradient by up to a quarter, or by 0.04 × 10²¹ V/m² where it is small."]}, "run_times": {"this_property": ["r²SCAN single point with electric field gradients (4 atoms, 17,640 k-points, spin-polarised): 49 s on 16 vCPUs (Intel Xeon).", "r²SCAN single point with electric field gradients on a coarser k-mesh as a check (4 atoms, 6,750 k-points, spin-polarised): 2.0 min on 4 vCPUs (Intel Xeon).", "r²SCAN single point (4 atoms, 3,744 k-points, spin-polarised): 2.2 min on 4 vCPUs (AMD EPYC).", "Together these used 30 vCPU-minutes."]}}